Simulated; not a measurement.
{"formula": "AgNi2RuO6", "space_group": "R3", "property": "band gap and magnetic moments under pressure", "method": {"name": "r²SCAN+U (U = 2.4 eV on Ni), from cells of slightly less and more volume with the shape and atoms relaxed, at 0 K", "program": "dft", "known_error": "In our tests of r²SCAN on nine mostly stiff crystals without moments, the gap's dE/d ln V was on average 1.0 eV from the measured one and its dE/dP 7 meV per GPa, though a soft crystal's error per GPa can be many times that, and those tests say nothing of a magnet's slopes."}, "notes": ["The remaining notes are on the crystal's structure and ground state.", "r²SCAN+U can choose the wrong magnetic order, or give one to a crystal that really has none."], "caution": "The crystal's structure or ground state is in some doubt; see the notes after the results.", "structure": {"cell": {"a": 5.136, "c": 14.003}, "sites": [["Ag", "3a", 0, 0, 0], ["Ni", "3a", 0, 0, 0.2038], ["Ni", "3a", 0, 0, 0.7073], ["Ru", "3a", 0, 0, 0.5067], ["O", "9b", 0.0023, 0.3485, 0.7778], ["O", "9b", 0.0597, 0.6915, 0.2689]], "relaxed_in": "r²SCAN+U (U = 2.4 eV on Ni)", "starting_structure": "a calculated one from the Alexandria database"}, "values": {"gap_slope_with_pressure_meV_per_GPa": 6.7, "gap_slope_with_log_volume_eV": -1.13, "least_direct_gap_slope_with_log_volume_eV": -1.47, "log_moment_slope_with_log_volume": 0.45, "hydrostatic_bulk_modulus_GPa": 170}, "ground_state": {"method": "r²SCAN+U", "program": "dft", "energy_above_hull_meV_per_atom": 54, "band_gap_eV": 0.3, "magnetic_order": "ferrimagnetic"}, "notes_on_the_results": {"notes": ["With 1% less and more volume (steps of 0.01 in ln V), and the shape and atoms relaxed, in the same magnetic order, the pressure changes by +1.74 and −1.65 GPa, which is a bulk modulus of 170 GPa. Each 1% of volume changes a by 0.29% and c by 0.42%.", "The r²SCAN+U gap changes by +11 meV when squeezed and by −11 meV when stretched, so dE/d ln V is −1.13 eV and dE/dP is 6.7 meV per GPa.", "The least direct gap changes by +14 meV when squeezed and by −15 meV when stretched, so its dE/d ln V is −1.47 eV and its dE/dP is 8.6 meV per GPa.", "The integral of the spin density's size, which is 0.63 μB per atom, changes by −0.46% when squeezed and by +0.44% when stretched, so d ln m/d ln V is 0.45. The net moment doesn't change.", "The remaining notes are on the crystal's structure and ground state.", "The crystal has moments on Ag and Ru, which have no U, and in our tests on such compounds the gap in r²SCAN+U was typically a third of HSE06's.", "The ground state leaves out spin–orbit coupling, which is strong on Ru, and can change or remove the moments, and with them the order and any gap."]}, "run_times": {"this_property": ["r²SCAN+U relaxation in a fixed cell, 5 runs (10 atoms, 432 k-points, spin-polarised): from 15 s (1 step) to 43 s (5 steps) on 16 vCPUs (AMD EPYC), summing to 2.1 min.", "r²SCAN+U single point with band energies, 3 runs (10 atoms, 432 k-points, spin-polarised): from 15 s (bands at 43 k-points) to 16 s (bands at 47 k-points) on 16 vCPUs (AMD EPYC), summing to 46 s.", "Together these used 46 vCPU-minutes."]}}